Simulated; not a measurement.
{"film": "RhSi", "face": "MnP-type RhSi(011)", "precursor": "RhH(PF3)4", "co_reactants": ["SiH4", "H2"], "about": "A calculated cycle of thermal atomic layer deposition (ALD), in growth on one face of the film itself, so it says nothing of nucleation on another material. Its values are calculated, and use a measurement only where they say so. The precursor and the process may never have been tried, and volatility wasn't calculated. * marks an adsorbed species, (g) a gas and (s) a solid. Formulas show which atoms are joined, and no multiple bonds.", "caveat": "In rev-vdW-DF2's tests of this slab with Cl, CO and an adatom, a finer k-mesh than the energies' moved an energy of adsorption by up to 0.02 eV (1.2%), and more held layers by 0.05 eV (3.8%), where the percentages are of those energies' mean size. The film is taken to be this form of the crystal, though it may grow in another, or be amorphous.", "series": ["Thermal ALD on MnP-type RhSi(011) with SiH4 and then H2, in which the metal's precursor changes", "Thermal ALD on MnP-type RhSi(011) from RhH(PF3)4, in which the co-reactant changes", "Thermal ALD from RhH(PF3)4 and SiH4 and then H2, in which the film or its face changes"], "conditions": "RhH(PF3)4 at 10 Pa for 2 s, then SiH4 at 100 Pa for 10 s, then H2 at 100 Pa for 10 s, each followed by 5 s in vacuum.", "method": {"slab": "The slab was cut from the crystal at rev-vdW-DF2's lattice (a = 5.570, b = 3.107, c = 6.393 Å), and is 7.0 Å thick, with its lowest 50% of atoms held and Si outermost. In rev-vdW-DF2 it had the lowest surface energy of 38 endings of 9 low-index faces that aren't polar, each in its smallest cell, at chemical potentials midway between those of the film's equilibria with its two neighbouring solids.", "dft": "Plane-wave PAW DFT in our DFT code. Each adsorbed fragment and each step was calculated alone on a slab about 11 to 14 Å wide. Learned potentials proposed poses and paths, and rev-vdW-DF2 gave the structures and the adsorbates' harmonic vibrations. r²SCAN+rVV10, optB88-vdW and RPBE are single points on those. optB88-vdW is close kin to rev-vdW-DF2, so their agreement shows little. RPBE has no dispersion, and can leave a molecule unbound on those structures, which acts as a false barrier to its landing, so its kinetics means little for bulky precursors.", "network": "The steps were listed by rule: the loss of each ligand, the scissions of small fragments, chosen transfers of H and of ligands, and the ways to volatile products. A step outside that list may be faster. A metal complex or silane that any of our cycles doses is taken only in the pose in which it lands, even where a step makes it on the face. Some have a form that is lower by 0.2 to about 2 eV, so such a step can be far too slow.", "rates": "Harmonic transition-state theory, on the adsorbates' own modes less a saddle's lowest, with those under 50 cm⁻¹ raised to that, and ideal gases with their full entropy. There's no tunnelling, and equivalent paths count once. Diffusion and a molecule's landing in its adsorbed state are assumed to have no barrier. An atom joins or leaves a solid, with no barrier, as a bare adatom. On a flat face a lone one usually lies well above the solid, so the last ligand may leave more easily at a real step or island. A metal atom can also do so with one of the face's O, as at a kink, and in a further run with one halogen. Either can give etching, which may or may not be real. Where DFT's layers of a compound film's own elements, or of Al or Zn, gather into islands, atoms also pass straight between those and the solids, which can speed etching as well as growth, though a step's values are a lone adatom's. Other atoms first have to leave theirs.", "simulation": "Our own mean-field rate equations, with 15 sites a nm² and nothing fitted to measurements, ran from the clean face for up to 100 cycles. Residues can go on building up for thousands, so even a growth that isn't marked as still changing may later fall, or stop. By-products never return, one with a metal, Si or B but no C or H leaves no faster than its vapour pressure in that functional allows (where it isn't also a reactant, and the calculated solids and 100 Pa of O2 can make it up; RPBE's is often many powers of ten above the others', and can give false etching), and the face keeps its structure. In a cycle, residues stay on top and block the face, and a solid that their chemical potentials favour is only noted. The precursor was also run by itself, on the steps that all its cycles on this face share, and once more with its metal's carbides, nitrides, oxides and phosphides free to grow and one atomic layer of the film within reach. Any carbon of its own can also become graphite, with no barrier, in a third such run, and in no other. In those three its own O, and its N except on a nitride, are crowded as its other fragments are. No other solid has a surface of its own, so the model can miss the growth of an oxide that ends a real window. The cycles ended sooner only where they repeated exactly, or were very slow to integrate. Any others are marked as still changing if their deposit varied by over 5% plus 0.005 atoms a nm² in the last 30, unless they swing. A swing's mean can depend on the time steps. The metal and each calculated compound of the film's two elements can grow, with no barrier to nucleation or to mixing, though a bare metal atom reaches a compound only through its pure solid, and one atomic layer of the earlier film can react in each cycle, or in the whole of a reactant's run by itself. Many windows rest on that depth. Si or B that nothing takes up stays adsorbed, so its dose limits itself by assumption. Bare foreign adatoms that are under 1e-20 a site name no solid, unless the face also holds islands of them, or bare carbon chains.", "crowding": "A fragment's binding weakens as in DFT's layers of it, or of one with the same two or more atoms other than H, and steeply beyond the densest, which a small cell can make too sharp for a large ligand. Any other, and NH3, is raised by the layer's spreading pressure times its van der Waals footprint, and if it's volatile by at most its binding. Any attraction in DFT's layers is left out, unless single atoms gather into islands. A gas with a calculated vapour pressure counts as volatile above 1e-4 Pa, a sharp switch that can itself start or stop the growth. Only this cycle's own layers lend their curves, so another cycle on this face may crowd the same fragment differently. A molecule that may lie on top of the layer takes almost no room, so one that evaporates slowly can pile up past a layer. A metal complex's saddle is raised as its reactants are, and any other by the mean of its two sides. There are no hydrogen bonds between unlike species, so NH3 and H2O are hindered too much. In 5678 of our rev-vdW-DF2 calculations of a fragment or a saddle in a layer of another, made after this rule was chosen, the mean rise was 0.52 eV, and 0.80 eV by this rule, whose mean error was 0.50 eV (77% of the rises' mean size). 40% of those layers were of O, CO, Cl or F, and 75% on pure metals. A full layer can jam, since a step's products need their whole size in it, which can give a false lack of growth. Growth can be very sensitive to those sizes: making one residue 7% smaller cut one cycle's a hundredfold, and giving fragments that differ only in H their own sizes, in place of one, moved some onsets by over 200 K, in several functionals alike. The model also assumes that H crowds only H, that bare metal atoms crowd only each other, that a co-reactant's own O, N, halogen, Si, B, Al or Zn species crowd only each other (but for O beside a halide or oxide precursor), and that all the rest crowd each other. In DFT's layers those groups do crowd each other. The assumption stands in for a real layer's defects and for reactions on top of it, so the groups' amounts can add up to more than a real face holds. One further run has a single group."}, "checks_against_measurements": ["This model missed our pass mark against published processes (70% of each outcome right, and temperatures within 50 K, better than guessing their median and 75% in order). So did an earlier version, whose cases guided its changes. It ran at its own doses, on flat faces, and is fitted to no case, but wasn't built blind to any. Growth counted, self-limited or not, at any temperature that the paper tried, unless one foreign solid stayed favoured. The figures are rev-vdW-DF2's. Its new cases are too few for a pass. Of 6 processes that grew the metal, it grew it in 3, but all of those are just old cases with one more dose. In 6 that grew an oxide or a nitride, it grew no metal, but nothing else either. For 7 precursors, its temperatures of decomposition were a mean 219 K from the published ones (42% of the absolute temperature; +162 K with its sign), or 120 K (23%; +40 K) if their carbon can become graphite, against 85 K for guessing their median. Many of the published ones are only upper bounds, and one is disputed. On the old cases, which are no test of the changes, it grew the metal in 19 of the 24 that did (RPBE in 4, and rev-vdW-DF2 in 2 if every adsorbate crowds every other), and wrongly in 3 of the 11 that didn't. It was off by 78 K (16%; +58 K) in 18 lowest reported temperatures of growth, against 47 K for guessing, and by 267 K (50%; +255 K) in 8 of decomposition, or 126 K (24%; +37 K) with graphite, against 86 K. Temperatures outside 50 to 650 °C count as those ends, and without graphite 9 of the 15 precursors didn't decompose below 650 °C. Most of the processes that grew the metal burn the ligands of Ru, Rh or Ir, and none confirms the model's growth from a chloride, or of a silicide or an aluminide.", "Against the tabulated enthalpies of 26 whole reactions of 12 precursors (halides, carbonyls and RuO₄), for each molecule of precursor, the mean absolute error was 1.57 eV (47% of the mean size) in rev-vdW-DF2, 1.59 (47%) in r²SCAN+rVV10, 1.94 (57%) in optB88-vdW and 1.76 (52%) in RPBE. Every one was too far uphill in every method, so the methods' spread doesn't show this error. VASP repeated three of them in all but RPBE, and was a further 0.05 to 0.36 eV uphill (2% to 13% of the error). In rev-vdW-DF2, 93 differences between them of over 0.3 eV (5.1 on average) were 15% off, and 95% had the right sign. So rev-vdW-DF2 missed our pass mark (0.5 eV and 15%). For 3 that burn two precursors' ligands, the mean absolute error was 5.53 eV (8.9% of the mean size) in rev-vdW-DF2, 4.46 (7.1%) in r²SCAN+rVV10, 5.67 (9.1%) in optB88-vdW and 4.88 (7.8%) in RPBE. So rev-vdW-DF2 missed our pass mark (the same).", "Against 15 barriers of small molecules on Ru, Rh, Ir and NiAl, derived from measurements (three are those of functionals that match molecular beams, one of them RPBE), the mean absolute error was 0.41 eV (46% of the mean size) in rev-vdW-DF2, 0.50 (55%) in r²SCAN+rVV10, 0.35 (39%) in optB88-vdW and 0.16 (18%) in RPBE. On average rev-vdW-DF2 put the 7 from the gas 0.56 eV (77%) too low, the 5 splittings on the surface 0.29 eV (31%) too low and the 3 recombinations 0.28 eV (22%) too high. In rev-vdW-DF2, 29 differences between them of over 0.2 eV (0.87 on average) were 58% off, and 86% had the right sign. So rev-vdW-DF2 missed our pass mark (0.2 eV and 25%, with differences under 50% off and 85% right in sign). RPBE met it. Trends between faces are barely tested. No measured case had a halogen, a precursor or a large ligand, or was on Mo or a silicide.", "Against 9 binding energies of H, O and small molecules on Ru, Rh and Ir, derived from measurements, the mean absolute error was 0.33 eV (29% of the mean size) in rev-vdW-DF2, 0.49 (43%) in r²SCAN+rVV10, 0.33 (29%) in optB88-vdW and 0.29 (25%) in RPBE. In rev-vdW-DF2, all of them were too strong. RPBE's error is mostly that of NH₃ and two alkanes, which it binds too weakly or not at all. In rev-vdW-DF2, 7 differences between them of over 0.2 eV (0.61 on average) were 25% off, and 100% had the right sign. So rev-vdW-DF2 missed our pass mark (0.2 eV and 25%, with differences under 50% off and 85% right in sign). Trends between faces are barely tested. No measured case had a halogen, a precursor or a large ligand, or was on Mo or a compound."], "this_network": {"fragments": 37, "steps": {"with a saddle": 40, "with no saddle on their lowest proposed path": 2, "with an estimated top": 2, "dropped, since a fragment of theirs falls apart by itself": 1}, "layers": 9}, "how_steps_are_given": "Each functional's list is the reaction energy and the barrier (electronic, in eV), and log10 of the rate constant per second at 200, 300 and 400 °C. All are for the bare face, and count from reactants that lie apart, so crowding changes them. A rate is the constant times each reactant's coverage, and a landing's is for one site at its dose's pressure. The bonds and the prefactor are rev-vdW-DF2's, and the prefactor goes with the electronic barrier at 300 °C. The lists of fastest steps rank only scissions, chosen transfers and desorption, and not additions or most other reverse steps, which may be faster.", "cycle": {"simulation": "rev-vdW-DF2's at 450 °C", "outcome": "self-limited growth, with solid SiP favoured", "its last cycle's balance for each Rh atom, to two figures, without traces but with side reactions, which an endless supply of gas can make huge": "RhH(PF3)4(g) + 1.6 SiH4(g) → 0.33 Rh3Si4(s) + 3.9 PF3(g) + 0.22 SiF2(g) + 3.4 H2(g) + 0.15 PH3(g)", "route": "One closed route along that cycle's net flows, for one unit of Rh3Si4. Others run beside it, so its net reaction needn't be the balance. On balance this route takes up no H2.", "net": {"reaction": "3 RhH(PF3)4(g) + 4 SiH4(g) → Rh3Si4(s) + 12 PF3(g) + 19/2 H2(g)", "electronic energy, and free energy at 200, 300 and 400 °C with each gas at 1 bar, in eV": {"rev-vdW-DF2": [0.02, -10.47, -12.43, -14.39], "r²SCAN+rVV10": [2.46, -8.03, -10.0, -11.95], "optB88-vdW": [0.5, -9.99, -11.95, -13.91], "RPBE": [-0.19, -10.68, -12.64, -14.59]}, "agreement": "The functionals agree on the sign at 300 °C, where they differ by up to 2.64 eV, or 22% of its mean size.", "by_other_methods": {"about": "Enthalpy at 298 K, partly from measurement. The gases and the solid's free atoms are in each method, in Gaussians, with rev-vdW-DF2's vibrations. The atoms condense by their elements' measured enthalpies of sublimation (CRC Handbook, 2000), and a compound forms from its elements in rev-vdW-DF2. It has no spin–orbit coupling, whose lowering of a heavy atom would put deposition further downhill. No rate or simulation uses it. Against the tabulated enthalpies of 12 reductions of gaseous halides and oxides by H₂, the mean absolute error was 0.46 eV (20% of the mean size) in ωB97M-V, 0.55 (23%) in ωB97M(2) and 0.35 (15%) in CCSD(T). So ωB97M-V missed our pass mark (0.5 eV and 15%). On the 26 reactions by which the slabs' methods were checked, the mean absolute error was 0.72 eV (21% of the mean size) in ωB97M-V, 0.85 (25%) in ωB97M(2) and 0.32 (9.4%) in CCSD(T). On the 3 that burn ligands, the mean absolute error was 1.68 eV (2.7% of the mean size) in ωB97M-V, 1.68 (2.7%) in ωB97M(2) and 0.32 (2.1%) in CCSD(T) (on the 1 that gave a value). No scored case had Rh or Ir.", "enthalpy_at_25_°C_eV": {"CCSD(T)": -0.34, "ωB97M-V": -1.02, "ωB97M(2)": 0.75}}}, "doses": [{"dose": "RhH(PF3)4", "sum": "3 RhH(PF3)4(g) + 4 Si* → Rh3Si4(s) + 12 PF3(g) + 3/2 H2(g)", "steps": [{"step": "RhH(PF3)4(g) → RhH(PF3)4*", "times": "3", "rev-vdW-DF2": [-0.63, 0.0, 3.6, 3.5, 3.5], "r²SCAN+rVV10": [-0.79, 0.0, 3.6, 3.5, 3.5], "optB88-vdW": [-0.86, 0.0, 3.6, 3.5, 3.5], "RPBE": [0.37, 0.37, -5.3, -4.5, -3.8]}, {"step": "RhH(PF3)4* → Rh(PF3)4* + H*", "times": "3", "rev-vdW-DF2": [-0.92, 0.31, 9.7, 10.2, 10.5], "r²SCAN+rVV10": [-1.16, 0.24, 10.5, 10.8, 11.1], "optB88-vdW": [-0.87, 0.33, 9.5, 10.0, 10.4], "RPBE": [0.35, 0.78, 4.7, 6.1, 7.0], "bonds_at_the_saddle": "Rh–H 2.00 Å", "log10_prefactor": 12.9}, {"step": "Rh(PF3)4* → Rh(PF3)3* + PF3*", "times": "3", "note": "Its lowest proposed path had no saddle. Any further barrier is the height of a pose on that path over the lowest one.", "rev-vdW-DF2": [-1.72, 0.08, 11.7, 11.9, 12.0], "r²SCAN+rVV10": [-1.82, 0.05, 12.0, 12.1, 12.2], "optB88-vdW": [-1.67, 0.08, 11.7, 11.9, 12.0], "RPBE": [-2.32, 0.0, 12.7, 12.7, 12.7], "log10_prefactor": 12.5}, {"step": "Rh(PF3)3* → Rh(PF3)2* + PF3*", "times": "3", "rev-vdW-DF2": [-0.4, 0.69, 5.0, 6.3, 7.2], "r²SCAN+rVV10": [-0.34, 0.75, 4.3, 5.7, 6.7], "optB88-vdW": [-0.36, 0.7, 4.9, 6.2, 7.1], "RPBE": [-0.13, 0.87, 3.1, 4.7, 5.8], "bonds_at_the_saddle": "Rh–P 3.50 Å", "log10_prefactor": 12.3}, {"step": "Rh(PF3)2* → Rh(PF3)* + PF3*", "times": "3", "rev-vdW-DF2": [0.59, 1.4, -1.9, 0.7, 2.5], "r²SCAN+rVV10": [0.71, 1.55, -3.5, -0.7, 1.3], "optB88-vdW": [0.56, 1.37, -1.6, 0.9, 2.7], "RPBE": [0.5, 1.44, -2.4, 0.3, 2.1], "bonds_at_the_saddle": "Rh–P 3.66 Å", "log10_prefactor": 13.0}, {"step": "Rh(PF3)* → Rh* + PF3*", "times": "3", "rev-vdW-DF2": [0.69, 1.48, -3.2, -0.5, 1.4], "r²SCAN+rVV10": [0.76, 1.59, -4.4, -1.4, 0.6], "optB88-vdW": [0.68, 1.47, -3.1, -0.4, 1.5], "RPBE": [0.75, 1.65, -5.0, -2.0, 0.2], "bonds_at_the_saddle": "Rh–P 3.70 Å", "log10_prefactor": 12.5}, {"step": "PF3* → PF3(g)", "times": "12", "rev-vdW-DF2": [1.17, 1.17, 4.9, 6.8, 8.2], "r²SCAN+rVV10": [1.45, 1.45, 1.9, 4.4, 6.1], "optB88-vdW": [1.17, 1.17, 4.9, 6.8, 8.2], "RPBE": [0.59, 0.59, 11.2, 12.0, 12.6], "log10_prefactor": 17.2}, {"step": "2 H* → H2*", "times": "3/2", "note": "Its top is the highest of several saddles.", "rev-vdW-DF2": [0.52, 0.73, 6.4, 7.7, 8.5], "r²SCAN+rVV10": [0.69, 0.84, 5.3, 6.7, 7.7], "optB88-vdW": [0.55, 0.88, 4.9, 6.4, 7.5], "RPBE": [0.46, 0.84, 5.3, 6.7, 7.7], "bonds_at_the_saddle": "H–H 1.30 Å", "log10_prefactor": 14.1}, {"step": "H2* → H2(g)", "times": "3/2", "rev-vdW-DF2": [0.05, 0.05, 11.7, 11.7, 11.6], "r²SCAN+rVV10": [0.05, 0.05, 11.7, 11.7, 11.6], "optB88-vdW": [0.07, 0.07, 11.6, 11.5, 11.5], "RPBE": [-0.01, 0.0, 12.4, 12.3, 12.1], "log10_prefactor": 12.2}, {"step": "Rh* → Rh(s)", "times": "3", "reaction_energy_eV": {"rev-vdW-DF2": -0.7, "r²SCAN+rVV10": -0.77, "optB88-vdW": -0.65, "RPBE": -0.54}}, {"step": "3/4 Rh(s) + Si* → 1/4 Rh3Si4(s)", "times": "4", "reaction_energy_eV": {"rev-vdW-DF2": -0.84, "r²SCAN+rVV10": -1.01, "optB88-vdW": -0.78, "RPBE": -0.84}}]}, {"dose": "SiH4", "sum": "4 SiH4(g) → 8 H2(g) + 4 Si*", "steps": [{"step": "SiH4(g) → SiH4*", "times": "4", "rev-vdW-DF2": [-0.42, 0.0, 5.2, 5.1, 5.1], "r²SCAN+rVV10": [-0.51, 0.0, 5.2, 5.1, 5.1], "optB88-vdW": [-0.37, 0.0, 5.2, 5.1, 5.1], "RPBE": [0.14, 0.14, 1.1, 1.6, 1.9]}, {"step": "SiH4* → SiH3* + H*", "times": "4", "rev-vdW-DF2": [-1.01, 0.09, 12.1, 12.3, 12.4], "r²SCAN+rVV10": [-1.13, 0.12, 11.8, 12.0, 12.2], "optB88-vdW": [-0.97, 0.05, 12.5, 12.6, 12.7], "RPBE": [-0.95, 0.05, 12.5, 12.6, 12.7], "bonds_at_the_saddle": "Si–H 1.60 Å", "log10_prefactor": 13.1}, {"step": "SiH3* → SiH2* + H*", "times": "4", "rev-vdW-DF2": [-0.09, 0.2, 11.1, 11.4, 11.6], "r²SCAN+rVV10": [-0.11, 0.19, 11.1, 11.4, 11.7], "optB88-vdW": [-0.14, 0.19, 11.1, 11.4, 11.7], "RPBE": [-0.1, 0.2, 11.0, 11.4, 11.6], "bonds_at_the_saddle": "Si–H 1.99 Å", "log10_prefactor": 13.1}, {"step": "SiH2* → SiH* + H*", "times": "4", "rev-vdW-DF2": [0.03, 0.46, 8.1, 8.9, 9.5], "r²SCAN+rVV10": [0.0, 0.49, 7.8, 8.7, 9.3], "optB88-vdW": [0.04, 0.52, 7.4, 8.3, 9.0], "RPBE": [-0.13, 0.36, 9.2, 9.8, 10.2], "bonds_at_the_saddle": "Si–H 1.71 Å", "log10_prefactor": 12.9}, {"step": "SiH* → Si* + H*", "times": "4", "rev-vdW-DF2": [-0.23, 0.35, 9.7, 10.3, 10.7], "r²SCAN+rVV10": [-0.21, 0.38, 9.4, 10.1, 10.5], "optB88-vdW": [-0.28, 0.38, 9.4, 10.1, 10.5], "RPBE": [-0.21, 0.4, 9.1, 9.8, 10.3], "bonds_at_the_saddle": "Si–H 1.58 Å", "log10_prefactor": 13.4}, {"step": "2 H* → H2*", "times": "8", "values": "as above"}, {"step": "H2* → H2(g)", "times": "8", "values": "as above"}]}]}, "competing_reactions": {"fastest_steps_of_each_reactant_and_ligand": {"RhH(PF3)4*": [{"step": "RhH(PF3)4* → RhH(PF3)4(g)", "rev-vdW-DF2": [0.63, 0.63, 11.2, 12.3, 13.0], "r²SCAN+rVV10": [0.79, 0.79, 9.6, 10.9, 11.8], "optB88-vdW": [0.86, 0.86, 8.8, 10.3, 11.3], "RPBE": [-0.37, 0.0, 13.0, 13.1, 13.1], "log10_prefactor": 17.8}, {"step": "RhH(PF3)4* → Rh(PF3)4* + H*", "values": "as above"}, {"step": "RhH(PF3)4* + H* → Rh(PF3)4* + H2*", "rev-vdW-DF2": [-0.4, 0.53, 6.8, 7.7, 8.3], "r²SCAN+rVV10": [-0.47, 0.45, 7.6, 8.4, 8.9], "optB88-vdW": [-0.32, 0.56, 6.5, 7.4, 8.1], "RPBE": [0.8, 1.11, 0.7, 2.6, 4.0], "bonds_at_the_saddle": "Rh–H 1.93 Å, H–H 0.98 Å", "log10_prefactor": 12.4}], "SiH4*": [{"step": "SiH4* → SiH3* + H*", "values": "as above"}, {"step": "SiH4* → SiH4(g)", "rev-vdW-DF2": [0.42, 0.42, 11.1, 11.7, 12.1], "r²SCAN+rVV10": [0.51, 0.51, 10.1, 10.9, 11.5], "optB88-vdW": [0.37, 0.37, 11.6, 12.2, 12.5], "RPBE": [-0.14, 0.0, 13.0, 13.1, 13.1], "log10_prefactor": 15.4}], "H2*": [{"step": "H2* → H2(g)", "values": "as above"}, {"step": "H2* → 2 H*", "note": "Its top is the highest of several saddles.", "rev-vdW-DF2": [-0.52, 0.21, 8.6, 8.8, 9.0], "r²SCAN+rVV10": [-0.69, 0.15, 9.3, 9.4, 9.5], "optB88-vdW": [-0.55, 0.32, 7.4, 7.8, 8.1], "RPBE": [-0.46, 0.39, 6.7, 7.3, 7.7], "bonds_at_the_saddle": "H–H 1.30 Å", "log10_prefactor": 10.7}], "PF3*": [{"step": "PF3* → PF2* + F*", "rev-vdW-DF2": [-0.85, 0.46, 7.5, 8.4, 8.9], "r²SCAN+rVV10": [-0.85, 0.55, 6.6, 7.6, 8.3], "optB88-vdW": [-0.88, 0.49, 7.3, 8.1, 8.8], "RPBE": [-0.83, 0.61, 5.9, 7.0, 7.8], "bonds_at_the_saddle": "P–F 1.81 Å", "log10_prefactor": 12.4}, {"step": "PF3* → PF3(g)", "values": "as above"}]}, "the_precursor_alone": {"about": "One dose and purge of the precursor on the clean face at 400 °C, in rev-vdW-DF2's simulation.", "gases_given_off_less_taken_up_per_nm2": {"PF3(g)": 1.6, "RhH(PF3)4(g)": -0.62, "H2(g)": 0.31}, "left_on_each_nm2": {"F*": 2.5, "P*": 0.83}, "one_of_its_routes": "3/2 RhSi(s) + RhH(PF3)4(g) → 1/2 Rh5Si3(s) + 4 PF3(g) + 1/2 H2(g)", "steps": [{"step": "RhH(PF3)4(g) → RhH(PF3)4*", "values": "as above"}, {"step": "RhH(PF3)4* → Rh(PF3)4* + H*", "values": "as above"}, {"step": "Rh(PF3)4* → Rh(PF3)3* + PF3*", "values": "as above"}, {"step": "Rh(PF3)3* → Rh(PF3)2* + PF3*", "values": "as above"}, {"step": "Rh(PF3)2* → Rh(PF3)* + PF3*", "values": "as above"}, {"step": "Rh(PF3)* → Rh* + PF3*", "values": "as above"}, {"step": "PF3* → PF3(g)", "times": "4", "values": "as above"}, {"step": "2 H* → H2*", "times": "1/2", "values": "as above"}, {"step": "H2* → H2(g)", "times": "1/2", "values": "as above"}, {"step": "Rh* → Rh(s)", "values": "as above"}, {"step": "5/2 RhSi(s) → 1/2 Rh5Si3(s) + Si*", "times": "3/5", "reaction_energy_eV": {"rev-vdW-DF2": 0.69, "r²SCAN+rVV10": 0.85, "optB88-vdW": 0.67, "RPBE": 0.67}}, {"step": "3/4 Rh(s) + Si* → 1/4 Rh3Si4(s)", "times": "4/3", "values": "as above"}, {"step": "5/11 Rh3Si4(s) → 3/11 Rh5Si3(s) + Si*", "times": "11/15", "reaction_energy_eV": {"rev-vdW-DF2": 0.23, "r²SCAN+rVV10": 0.37, "optB88-vdW": 0.22, "RPBE": 0.23}}]}, "by_thermodynamics": {"about": "Each reactant's most favourable overall reaction by itself or with the film, whatever its rate, among the calculated solids and this network's gases, by rev-vdW-DF2's free energy at 300 °C.", "RhH(PF3)4": {"reaction": "3 RhSi(s) + RhH(PF3)4(g) → 4/3 Rh2P(s) + 4/3 RhP2(s) + 3 SiF4(g) + 1/2 H2(g)", "electronic energy, and free energy at 200, 300 and 400 °C with each gas at 1 bar, in eV": {"rev-vdW-DF2": [-9.03, -10.51, -10.79, -11.06], "r²SCAN+rVV10": [-9.44, -10.93, -11.2, -11.48], "optB88-vdW": [-9.39, -10.87, -11.15, -11.43], "RPBE": [-8.4, -9.88, -10.16, -10.43]}, "agreement": "The functionals agree on the sign at 300 °C, where they differ by up to 1.04 eV, or 10% of its mean size."}, "SiH4": {"reaction": "3 RhSi(s) + SiH4(g) → Rh3Si4(s) + 2 H2(g)", "electronic energy, and free energy at 200, 300 and 400 °C with each gas at 1 bar, in eV": {"rev-vdW-DF2": [-0.26, -0.77, -0.87, -0.97], "r²SCAN+rVV10": [-0.26, -0.77, -0.87, -0.97], "optB88-vdW": [-0.15, -0.66, -0.75, -0.85], "RPBE": [-0.06, -0.58, -0.67, -0.77]}, "agreement": "The functionals agree on the sign at 300 °C, where they differ by up to 0.20 eV, or 25% of its mean size."}, "H2": "none"}, "decomposition_in_the_gas": {"method": "Single points in Gaussian bases in our DFT code, on PBE0-D3(BJ) structures, for the single steps that a search with the learned potential OrbMol-v2 found likeliest. Saddles have transition-state theory's rates, and bonds that break without one a ceiling, from rejoining at every collision. The rates are for 10 Pa of the vapour in 100 Pa of N2, and are forward ones alone, so less is lost where the products rejoin. Surfaces, chains and routes of several steps aren't counted, and can be far faster. Against 5 measured rates of silanes' and aluminium alkyls' eliminations at high pressure, the rates were off by a mean factor of 18.1 in ωB97M-V, 19.8 in PBE0-D3(BJ) and 86.0 in r²SCAN-D4. As free-energy barriers, in ωB97M-V, 8 differences between them of over 0.2 eV (0.68 on average) were 29% off, and 100% had the right sign. So ωB97M-V missed our pass mark (tenfold, with differences under 50% off and 85% right in sign). No transition metal's rate was checked, nor the slowing at low pressure. These rates aren't in the simulation.", "RhH(PF3)4": {"fastest_at_400_°C": "RhH(PF3)4 → RhH(PF3)3 + PF3", "log10 of a ceiling on the calculated channels' forward rate per second at 200, 300 and 400 °C": {"ωB97M-V": [5.9, 6.6, 6.8], "PBE0-D3(BJ)": [5.0, 6.5, 6.7], "r²SCAN-D4": [4.2, 6.3, 6.7], "ωB97M(2)": [4.5, 6.4, 6.7], "CCSD(T)": [5.4, 6.5, 6.7]}}, "SiH4": {"fastest_at_400_°C": "SiH4 → SiH2 + H2", "doubts": ["This molecule is one of the check's. At 837 °C and high pressure, ωB97M-V's rate for single molecules is 7.4 times too slow."], "log10 of the calculated channels' forward rate per second at 200, 300 and 400 °C": {"ωB97M-V": [-13.9, -9.4, -6.3], "PBE0-D3(BJ)": [-14.8, -10.2, -6.9], "r²SCAN-D4": [-15.2, -10.5, -7.2], "ωB97M(2)": [-14.9, -10.2, -7.0], "CCSD(T)": [-14.4, -9.8, -6.7]}}, "H2": {"fastest_at_400_°C": "H2 → 2 H", "log10 of a ceiling on the calculated channels' forward rate per second at 200, 300 and 400 °C": {"ωB97M-V": [-39.8, -31.6, -25.8], "PBE0-D3(BJ)": [-38.0, -30.1, -24.5], "r²SCAN-D4": [-39.4, -31.3, -25.6], "ωB97M(2)": [-39.8, -31.6, -25.8], "CCSD(T)": [-40.2, -31.9, -26.1]}}}}, "simulated_growth": {"about": "Simulated every 25 °C. Growth is the metal's atoms a nm² in the last cycle, and counts from 0.15. It's unlimited, as in chemical vapour deposition, if it's over 30 or if a dose of the precursor by itself still deposits over a quarter as much after 200 to 1,900 s of it, on the shared steps, which lack any traps or routes that this cycle's add. That deposit may then still be changing, by tenfold or more. What one reactant deposits otherwise is named at about that share, and etching is a net loss of the metal. Such rates assume an endless supply of gas. Self-limited growth needn't be saturated, since the cycle may clear the residues that stop a reactant by itself. A window is where growth is self-limited, the metal's share of the deposit is within 9 at.% of the film's, the precursor doesn't go on depositing with its residues, and no foreign solid is named. One is named only if it's favoured at the end of every dose (in unlimited growth, of the precursor's), among the elements and the incomplete set of compounds, nearly all binary, that were calculated. The face also has to hold over one atom a nm² of each of its foreign elements, even if only in whole ligands, so a solid may be favoured within a window too. Of several, the one that gains most for each of its atoms is named, though another may be more stable. All four functionals put every checked deposition from a halide, a carbonyl or RuO4 too far uphill, by about half of its enthalpy's mean size, so a lack of growth, or etching, may be false even where they agree.", "doubt": "At 375 to 475 °C in r²SCAN+rVV10; 425 to 575 °C in optB88-vdW the deposit's ratio of Si to Rh is over an eighth off 1, so some or all of it is another silicide or the metal, though it counts as RhSi. Any metal from the precursor by itself grows at this compound face's rates, though it would soon cover the face, so such growth may be false. ", "rev-vdW-DF2": {"°C": [100, 150, 200, 250, 300, 350, 400], "Rh in a cycle": [0, 0, 0.038, 0.063, 0.078, 0.092, 0.11], "Si in a cycle": [0, 0, 0.05, 0.084, 0.1, 0.12, 0.15], "Rh from the precursor alone": [0, 0, 0, 0.022, 0.019, 0.026, 0.026], "still_changing_in_the_last_cycle": "225 to 275 °C", "at_400_°C_where_the_cycles_give_no_growth": {"left_on_each_nm2": {"Si*": 16, "P*": 2.7}, "most_limiting_step": "RhH(PF3)4* → Rh(PF3)4* + H*, in the dose and purge of RhH(PF3)4. Its barrier on the bare face is 0.31 eV. Made ten times faster both ways, it raises the growth a few cycles later from 0.11 to 0.95, the most of 20 tried that pile up no residue. Over the last 20 of 200 more cycles the mean growth is 0.68 with that haste, and 0.11 without."}}, "r²SCAN+rVV10": {"°C": [100, 150, 200, 250, 300, 350, 400], "Rh in a cycle": [0, 0, 0, 0.065, 0.14, 0.18, 0.23], "Si in a cycle": [0, 0, 0, 0.087, 0.18, 0.24, 0.3], "Rh from the precursor alone": [0, 0, 0, 0.019, 0.029, 0.028, 0.032], "still_changing_in_the_last_cycle": "250 to 275 °C", "earlier_cycles_that_did_grow_where_the_last_doesn't,_if_ten_or_more": {"275 °C": 26, "300 °C": 50}, "at_300_°C_where_the_cycles_give_no_growth": {"left_on_each_nm2": {"Si*": 15, "P*": 6.8, "Rh(PF3)*": 0.062}, "most_limiting_step": "RhH(PF3)4* → Rh(PF3)4* + H*, in the dose and purge of RhH(PF3)4. Its barrier on the bare face is 0.24 eV. Made ten times faster both ways, it raises the growth a few cycles later from 0.14 to 0.52, the most of 20 tried that pile up no residue. Over the last 20 of 200 more cycles the mean growth is 0.36 with that haste, and 0.13 without."}}, "optB88-vdW": {"°C": [100, 150, 200, 250, 300, 350, 400], "Rh in a cycle": [0, 0, 0.049, 0.056, 0.24, 0.95, 1.6], "Si in a cycle": [0, 0, 0.065, 0.075, 0.32, 1.3, 2.1], "Rh from the precursor alone": [0, 0, 0.0081, 0.024, 0.028, 0.021, 0.03], "still_changing_in_the_last_cycle": "200 to 250 °C", "earlier_cycles_that_did_grow_where_the_last_doesn't,_if_ten_or_more": {"225 °C": 44, "250 °C": 41, "275 °C": 45}, "at_275_°C_where_the_cycles_give_no_growth": {"left_on_each_nm2": {"Si*": 15, "P*": 9.9}, "most_limiting_step": "PH3* → PH3(g), in the dose and purge of H2. Its barrier on the bare face is 1.08 eV. Made ten times faster both ways, it raises the growth a few cycles later from 0.1 to 0.22, the most of 21 tried that pile up no residue. Over the last 20 of 200 more cycles the mean growth is 0.35 with that haste, and 0.1 without."}}, "RPBE": {"°C": [100, 150, 200, 250, 300, 350, 400], "Rh in a cycle": [0, 0, 0, 0, 0, 0, 0], "Si in a cycle": [0, 0, 0, 0, 0, 0, 0], "Rh from the precursor alone": [0, 0, 0, 0, 0, 0, 0], "still_changing_in_the_last_cycle": "50 °C", "at_400_°C_where_the_cycles_give_no_growth": {"left_on_each_nm2": {"Si*": 15}}}, "rev-vdW-DF2, if every adsorbate crowds every other": {"50 to 175 °C": "no growth of RhSi, with solid SiP favoured", "200 to 550 °C": "no growth of RhSi", "575 to 600 °C": "no growth of RhSi; the precursor by itself deposits more if its residues can form Rh2P", "625 to 650 °C": "no growth of RhSi, with solid SiP favoured; the precursor by itself deposits more if its residues can form Rh2P"}}, "one_simulated_cycle": {"about": "Cycle 94 of rev-vdW-DF2's simulation at 450 °C, on each nm². Only the largest amounts are given.", "doses": [{"dose": "RhH(PF3)4", "gases_given_off_less_taken_up": {"PF3(g)": 0.62, "RhH(PF3)4(g)": -0.16, "H2(g)": 0.08, "SiF2(g)": 0.035}, "left_after_its_purge": {"Si*": 17, "P*": 2.7}, "change_in_solids": {"Rh3Si4(s)": 0.053}}, {"dose": "SiH4", "gases_given_off_less_taken_up": {"H2(g)": 0.5, "SiH4(g)": -0.25}, "left_after_its_purge": {"Si*": 18, "P*": 2.7}, "change_in_solids": {}}, {"dose": "H2", "gases_given_off_less_taken_up": {"H2(g)": -0.035, "PH3(g)": 0.023}, "left_after_its_purge": {"Si*": 18, "P*": 2.6}, "change_in_solids": {}}]}, "simulated_window_up_to_400_°C": {"rev-vdW-DF2": "none", "r²SCAN+rVV10": "375 to 400 °C", "optB88-vdW": "none", "RPBE": "none", "agreement": "The functionals disagree on whether there is one.", "rev-vdW-DF2, if every adsorbate crowds every other": "none", "self-limited growth, without the window's other conditions": {"rev-vdW-DF2": "none", "r²SCAN+rVV10": "325 to 400 °C", "optB88-vdW": "300 to 400 °C", "RPBE": "none"}}}